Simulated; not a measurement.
{"formula": "Sr8Sb5I", "space_group": "I-4", "property": "Mössbauer parameters", "of": {"nucleus": "121Sb"}, "method": {"name": "r²SCAN+rVV10", "program": "dft", "known_error": "In our tests its isomer shifts missed 16 measured ones by 0.5 mm/s on average, and its quadrupole couplings missed 83 measured ones of various elements, three of them Sb's, by 10% in the median."}, "notes": ["The parameters are for atoms at rest. Velocities are for the γ ray of 37.13 keV. The coupling is eQVzz, for the ground level's tabulated quadrupole moment Q of −543 mb (Stone, IAEA, INDC(NDS)-0833, 2021). A site's number counts its element's sites in the structure's order.", "The isomer shift is against InSb, from the density at the nucleus by a straight line that is fitted to the measured shifts of 16 sites. In our tests that line put InSb itself at +0.47 mm/s, and not at zero. How well it ranks similar crystals hasn't been tested.", "Spin–orbit coupling is left out, which can move the gradients at and beside Sb and I. In our tests it moved some heavy elements' by next to nothing, and Bi's in Bi₂Se₃ by over half.", "The remaining notes are on the crystal's structure and ground state.", "The gap in r²SCAN+rVV10 is typically 20 to 30% too narrow, by our tests.", "With spin–orbit coupling a gap in r²SCAN+rVV10 is usually too narrow, so it needn't be nearer the real one than the gap without."], "structure": {"cell": {"a": 9.994, "c": 9.977}, "sites": [["Sr", "8g", 0.0743, 0.3146, 0.933], ["Sr", "8g", 0.075, 0.166, 0.3023], ["Sb", "2a", 0, 0, 0], ["Sb", "8g", 0.1321, 0.249, 0.6181], ["I", "2c", 0, 0.5, 0.25]], "relaxed_in": "r²SCAN+rVV10", "starting_structure": "a calculated one from the Alexandria database"}, "values": {"sites": {"Sb1": {"isomer_shift_mm_per_s": 1.46, "quadrupole_coupling_mm_per_s": -2.88, "Vzz_1e21_V_per_m2": 6.58, "asymmetry": 0, "Vzz_axis": "along c"}, "Sb2": {"isomer_shift_mm_per_s": 1.47, "quadrupole_coupling_mm_per_s": -2.87, "Vzz_1e21_V_per_m2": 6.54, "asymmetry": 0.76, "Vzz_axis": "at 89° to its shortest bond (to Sr)"}}, "mean_isomer_shift_mm_per_s": 1.47}, "ground_state": {"method": "r²SCAN+rVV10", "program": "dft", "energy_above_hull_meV_per_atom": 0, "magnetic_order": "none"}, "notes_on_the_results": {"notes": ["By Löwdin's projections, Sb1's valence shell holds 1.46 s and 4.03 p electrons, of which the p orbital along the axis of Vzz holds 1.31 electrons, and the two across it 1.36 each on average; Sb2's valence shell holds 1.47 s and 4.05 p electrons, of which the p orbital along the axis of Vzz holds 1.33 electrons, and the two across it 1.36 each on average. These counts move charge from anions to cations, so they compare only between sites with like neighbours, and to about 0.03 electron. In our tests an imbalance of under 0.2 electron followed the gradient poorly. In a few test crystals an s electron was worth about −19 mm/s of shift, and a p electron +1."]}, "run_times": {"this_property": ["r²SCAN+rVV10 single point with electric field gradients (14 atoms, 72 k-points): 35 s on 4 vCPUs (Intel Xeon).", "r²SCAN+rVV10 single point (14 atoms, 72 k-points): 44 s on 4 vCPUs (Intel Xeon).", "Together these used 5.3 vCPU-minutes."]}}